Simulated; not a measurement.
{"formula": "PtIn10Se10", "space_group": "Pbam", "property": "relaxed structure and formation energy", "method": {"name": "r²SCAN+rVV10", "program": "dft"}, "notes": ["A learned potential took the relaxation's first steps, and DFT finished it. No distortion of lower symmetry was looked for, except any that an order of spins or orbitals brings, so the crystal may be unstable against one.", "The hull is built from a list of measured and predicted phases of these elements, in the same method. Most of those were relaxed by a learned potential and then loosely by DFT, which in a few left the potential's cell as it was.", "In our tests the cohesive energies of 22 transition metals missed by 0.4 eV per atom on average, and a compound carries its elements' errors in proportion.", "A label such as In1 counts that element's sites, in the structure's order.", "The formation energy is relative to fcc Pt, fcc In and trigonal Se.", "Our list of phases has no other structure of this formula, so none was compared."], "caution": "Some of these results are doubtful; see the notes after them.", "structure": {"cell": {"a": 11.867, "b": 12.379, "c": 7.599}, "sites": [["Pt", "2a", 0, 0, 0], ["In", "4f", 0, 0.5, 0.271], ["In", "4g", 0.162, 0.1468, 0], ["In", "4h", 0.1447, 0.2218, 0.5], ["In", "8i", 0.119, 0.9078, 0.2467], ["Se", "4g", 0.1119, 0.6146, 0], ["Se", "4h", 0.074, 0.7653, 0.5], ["Se", "4h", 0.2226, 0.0321, 0.5], ["Se", "8i", 0.1691, 0.3268, 0.2144]], "relaxed_in": "r²SCAN+rVV10", "before_relaxation": {"source": "a calculated one from the Open Quantum Materials Database", "space_group": "Pbam", "cell": {"a": 12.019, "b": 12.54, "c": 7.718}, "sites": [["Pt", "2a", 0, 0, 0], ["In", "4f", 0, 0.5, 0.2668], ["In", "4g", 0.1634, 0.1458, 0], ["In", "4h", 0.1455, 0.2213, 0.5], ["In", "8i", 0.1195, 0.9096, 0.2479], ["Se", "4g", 0.111, 0.6158, 0], ["Se", "4h", 0.0729, 0.7677, 0.5], ["Se", "4h", 0.2251, 0.0319, 0.5], ["Se", "8i", 0.1697, 0.3259, 0.2138]]}}, "values": {"formation_energy_eV_per_atom": -0.621, "energy_above_hull_meV_per_atom": 33, "cohesive_energy_eV_per_atom": 3.46, "band_gap_eV": 0.0, "states_at_fermi_level_per_eV_per_atom": 0.03, "unenhanced_sommerfeld_coefficient_mJ_per_K2_per_mol_of_atoms": 0.06, "density_g_per_cm3": 6.35, "volume_Å3_per_atom": 26.58, "magnetic_order": "none", "formation_energy_with_spin_orbit_eV_per_atom": -0.618, "band_gap_with_spin_orbit_eV": 0.0, "states_at_fermi_level_with_spin_orbit_per_eV_per_atom": null, "dimensions_of_bonding": 3, "is_polar": false, "nearest_neighbours_Å": {"In–Se": 2.52, "Pt–In": 2.61}, "neighbours": {"Pt": "6 In (4 at 2.61 and 2 at 2.65 Å) [octahedron, angles 85 to 95°]", "In1": "4 Se (2 at 2.83 and 2 at 2.97 Å) and 1 In at 3.48 Å [InSe₄, all to one side, with angles of 81, 87 and 163°]", "In2 and In4": "1 Pt at 2.61 to 2.65 Å and 3 Se at 2.67 to 2.76 Å", "In3": "5 Se (4 at 2.52 to 2.60 and 1 at 3.38 Å)", "Se1": "3 In (1 at 2.71 and 2 at 2.83 Å)", "Se2": "4 In (1 at 2.60, 2 at 2.67 and 1 at 3.38 Å)", "Se3": "3 In (1 at 2.52 and 2 at 2.75 Å)", "Se4": "4 In at 2.55 to 2.97 Å"}, "lowest_mixture_of_other_formulas": [{"formula": "In2Se3", "space_group": "I4_1/amd", "share_of_atoms": 0.476, "formation_energy_eV_per_atom": -0.674, "structure_is_by_analogy": true}, {"formula": "InSe", "space_group": "R3m", "share_of_atoms": 0.381, "formation_energy_eV_per_atom": -0.654, "structure_is_from": "the Materials Project"}, {"formula": "PtIn2", "space_group": "Fm-3m", "share_of_atoms": 0.143, "formation_energy_eV_per_atom": -0.588, "structure_is_from": "the Materials Project"}], "energy_above_that_mixture_meV_per_atom": 33}, "notes_on_the_results": {"notes": ["The values with spin–orbit coupling rest on a further run, with no atom moved. All the others leave it out. The states vary steeply with energy near the Fermi level, so their average can be far from the density at that level itself.", "The states at the Fermi level are averaged over about 0.1 eV. Its bands overlap so little that this average may be what gives it most of them, so they and the Sommerfeld coefficient are only rough.", "Through its 3 to 5 Se, each In shares edges with 0 to 2 In, and corners with 4 to 10 In (In–Se–In 95 to 174°). That count leaves out Pt.", "No lower state came from starting with parallel spins.", "It has no gap, as the valence and conduction bands overlap, by at least 0.03 eV.", "With spin–orbit coupling it has no gap, as the valence and conduction bands overlap by at least 0.11 eV. Without it there is none, as they overlap by at least 0.03 eV. The two overlaps come from different k-points, so a change in them needn't all be the coupling's.", "Its bands, in r²SCAN+rVV10, touch or overlap only slightly, and that functional can close a real gap."], "on_the_method": {"known_error": "On compounds with a large volume per atom in our tests, it missed measured formation enthalpies by 0.06 eV per atom and volumes by 1.7% on average. Its competing phases and elements may have used any of our builds. Put on one zero, their energies agreed within 0.13 meV per atom in nine of ten, but about one magnetic run in fifty ended in another state."}}, "run_times": {"relaxation_and_ground_state": ["The learned potential PET-MAD, first guess at the structure, which DFT may not use (42 atoms): 13 s on 4 vCPUs (AMD EPYC).", "r²SCAN+rVV10 single point, 5 runs (42 atoms): from 17 s (45 k-points, light settings) to 66 s (90 k-points) on 16 vCPUs, summing to 3.4 min.", "r²SCAN+rVV10 relaxation, 2 runs (42 atoms): 43 s (16 k-points, 7 steps) and 53 s (54 k-points, 4 steps) on 16 vCPUs.", "r²SCAN+rVV10 single point with band energies, 3 runs (42 atoms, 54 k-points): from 61 s (bands at 7 k-points) to 2.1 min (bands at 49 k-points) on 16 vCPUs (Intel Xeon), summing to 4.2 min.", "r²SCAN+rVV10 single point with density of states (42 atoms, 16 k-points, 128-point k-mesh for the density of states): 43 s on 16 vCPUs (Intel Xeon).", "r²SCAN+rVV10+SOC single point with density of states (42 atoms, 16 k-points, 128-point k-mesh for the density of states): 4.3 min on 16 vCPUs (Intel Xeon).", "r²SCAN+rVV10+SOC single point with band energies (42 atoms, 16 k-points, bands at 12 k-points): 3.4 min on 16 vCPUs (Intel Xeon).", "Together these used 4.7 vCPU-hours."]}}